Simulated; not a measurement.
{"formula": "MgHgSn2P4", "space_group": "I-4", "property": "lattice thermal conductivity", "of": {"temperature_K": 600}, "method": {"name": "the phonons' Boltzmann equation with three-phonon, four-phonon and isotope scattering, and wave-like tunnelling between branches, on forces from r²SCAN+rVV10", "program": "The DFT code, phono3py 4.13 and FourPhonon 1.3, with our own scripts for the force constants", "known_error": "In our test of r²SCAN near 300 K on 44 crystals that are bonded in three dimensions, it lay typically 13% above single crystals' measured values and 50% above polycrystals', and one in ten was off by a factor of 2."}, "notes": ["Mg and Hg are ordered here on sites with like surroundings, over which a real sample may mix them at random. The conductivity is the ordered model's. Scattering by disorder is left out, so the disordered alloy's may be several times lower, above all where it mixes unlike masses.", "The conductivity is a mean over directions, for the perfect lattice as it is at 0 K, whether or not that survives to this temperature.", "The force constants were fitted to the forces in 178 randomly displaced supercells, with Born charges found by perturbation theory with r²SCAN.", "The strongest bonds set the cubic forces' share, which says little of a loosely held atom.", "The carriers' medians are weighted by the heat that each mode carries, and that of the free path needn't be the product of the other two. These medians follow whichever modes still carry the heat, so more scattering can raise them.", "Branches are counted from the lowest at each wavevector.", "The phonons' mesh has 1,210 wavevectors, and a listed mode's share of the heat is that of all its equivalent wavevectors together. The modes nearest Γ also stand for the longer waves that the mesh misses, so their shares, and those of the lowest frequencies, depend on the mesh. The four-phonon rates are sampled at random, so the lifetime and share of a mode that is scattered mostly that way can be far off.", "Tunnelling between branches is in the conductivity, and is left out of the shares of the heat and of the medians.", "The grains' walls are taken to scatter every phonon. The values by axis within one grain have the bulk crystal's tunnelling.", "An element's sites are numbered in the order in which the structure lists them.", "Wavevectors q are in the reciprocal axes of the conventional cell.", "The values leave out spin–orbit coupling.", "The remaining notes are on the crystal's structure and ground state.", "Without spin–orbit coupling, a narrow gap in r²SCAN+rVV10 of a compound of Sb, Te, Hg or Tl can be too wide as well as too narrow."], "values": {"conductivity_W_per_m_K": 1.8, "conductivity_by_axis_W_per_m_K": {"a": 1.9, "b": 1.9, "c": 1.5}, "isotopically_pure_conductivity_W_per_m_K": 1.8, "conductivity_in_100_nm_grains_W_per_m_K": 1.1, "conductivity_by_axis_within_one_100_nm_grain_W_per_m_K": {"a": 1.2, "b": 1.2, "c": 0.89}, "frequency_below_which_heat_is_carried_in_100_nm_grains_cm-1": {"50%": 65, "90%": 122}, "percent_of_heat_by_the_lowest_three_branches_in_100_nm_grains": 42, "lattice_thermal_diffusivity_mm2_per_s": 1.1, "isochoric_heat_capacity_MJ_per_m3_K": 1.61, "heat_carriers": {"median_free_path_nm": 30, "median_speed_km_per_s": 1.8, "median_lifetime_ps": 14, "percent_of_heat_capacity_that_carries_half_the_heat": 0.36}, "frequency_below_which_heat_is_carried_cm-1": {"50%": 28, "90%": 109}, "percent_of_heat_by_frequency_cm-1": {"0 to 20": 32, "20 to 40": 28, "40 to 60": 4, "60 to 80": 14, "80 to 100": 8, "100 to 120": 8, "120 to 140": 3, "over 140": 4}, "percent_of_heat_by_branch": {"1": 25, "2": 27, "3": 10, "4": 4, "5": 5, "6": 7, "7 to 24": 22}, "modes_that_carry_the_most_heat": [{"branch": 2, "at": "q = (1/11, 0, 0)", "equivalent_wavevectors": 4, "frequency_cm-1": 14, "speed_km_per_s": 2.6, "lifetime_ps": 200, "percent_of_heat": 9.7}, {"branch": 1, "at": "q = (1/11, 0, 0)", "equivalent_wavevectors": 4, "frequency_cm-1": 13, "speed_km_per_s": 2.5, "lifetime_ps": 120, "percent_of_heat": 5.6}, {"branch": 1, "at": "q = (1/11, 0, 1/5)", "equivalent_wavevectors": 8, "frequency_cm-1": 15, "speed_km_per_s": 1.8, "lifetime_ps": 100, "percent_of_heat": 4.4}, {"branch": 3, "at": "q = (1/11, 0, 0)", "equivalent_wavevectors": 4, "frequency_cm-1": 22, "speed_km_per_s": 4.0, "lifetime_ps": 33, "percent_of_heat": 3.8}, {"branch": 2, "at": "q = (1/11, 1/11, 1/5)", "equivalent_wavevectors": 8, "frequency_cm-1": 20, "speed_km_per_s": 1.9, "lifetime_ps": 74, "percent_of_heat": 3.1}, {"branch": 2, "at": "q = (1/11, 1/11, 0)", "equivalent_wavevectors": 4, "frequency_cm-1": 21, "speed_km_per_s": 2.6, "lifetime_ps": 67, "percent_of_heat": 2.8}, {"branch": 2, "at": "q = (1/11, 0, 1/5)", "equivalent_wavevectors": 8, "frequency_cm-1": 22, "speed_km_per_s": 2.5, "lifetime_ps": 34, "percent_of_heat": 2.7}, {"branch": 2, "at": "q = (0, 0, 1/5)", "equivalent_wavevectors": 2, "frequency_cm-1": 16, "speed_km_per_s": 2.5, "lifetime_ps": 100, "percent_of_heat": 2.7}], "heat_capacity_weighted_anharmonic_linewidth_percent_of_frequency": 2.3, "cubic_forces_at_classical_thermal_displacements_percent_of_harmonic": 25, "four_phonon_percent_of_heat_carrying_phonons_scattering": 36, "tunnelling_percent_of_conductivity": 6}, "structure": {"cell": {"a": 5.889, "c": 11.505}, "sites": [["Mg", "2a", 0, 0, 0], ["Hg", "2c", 0, 0.5, 0.25], ["Sn", "2b", 0, 0, 0.5], ["Sn", "2d", 0, 0.5, 0.75], ["P", "8g", 0.2457, 0.2527, 0.6237]], "relaxed_in": "r²SCAN+rVV10", "starting_structure": "a calculated one from the Open Quantum Materials Database"}, "ground_state": {"method": "r²SCAN+rVV10", "program": "dft", "energy_above_hull_meV_per_atom": 43, "magnetic_order": "none"}, "notes_on_the_results": {"notes": ["The conductivity would be 68% higher without four-phonon scattering, and unchanged in the relaxation-time approximation.", "Our own correction for the longest sound waves, which phono3py's mesh samples poorly, gives 16% of the conductivity.", "Tunnelling isn't calculated again for the mean values without four-phonon scattering, with one isotope of each element and in grains, but is held at 0.11 W/(m K).", "By the fitted force constants, the lowest optical mode at Γ is 51 cm⁻¹, moving the atoms mostly perpendicular to c, with 50% of its kinetic energy on Hg, 27% on Sn (27% on Sn1) and 16% on P; and the lowest mode of the waves that double the cell, at q = (1/2, 1/2, 0), is 36 cm⁻¹, moving the atoms mostly perpendicular to c, with 77% of its kinetic energy on Hg and 14% on Sn (14% on Sn2). Under 40 cm⁻¹ the fit can be off by tens of cm⁻¹, and can hide a weak instability.", "A separate calculation of its harmonic spectrum, by frozen waves, found no imaginary mode at its own wavevectors."]}, "run_times": {"this_property": ["Drawing of randomly displaced supercells: 1 s on 4 vCPUs (AMD EPYC).", "r²SCAN+rVV10 single point, 144 runs: from 7 s (40 atoms, 6 k-points) to 22 s (24 atoms, 18 k-points) on 16 vCPUs (AMD EPYC), summing to 29 min.", "r²SCAN+rVV10 single point, 38 runs (24 atoms): from 15 s to 25 s (both of those: 12 k-points) on 4 vCPUs (AMD EPYC), summing to 12 min.", "r²SCAN DFPT permittivity and Born charges with their ground state (8 atoms, 128 k-points, 9×9×9 k-mesh for the density and further k-points of its own for the field's response): 1.8 min on 16 vCPUs (Intel Xeon).", "phono3py and FourPhonon, phonon Boltzmann transport with three-phonon scattering and randomly sampled four-phonon processes, after a fit of force constants to given forces (8 atoms, 1,210 three-phonon q-points): 2.2 min on 16 vCPUs (Intel Xeon).", "Together these used 9.5 vCPU-hours."]}}